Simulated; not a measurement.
{"formula": "VOBrCl", "space_group": "C2", "property": "band gap", "method": {"name": "HSE06, without phonons or spin–orbit coupling", "program": "dft", "known_error": "In our tests on seven magnetic oxides of Ti or V, HSE06's gap was 0.9 to 2.2 eV wider than the measured one."}, "notes": ["Whether the gap is direct is judged in the zone of the magnetic cell, which is twice as large as the crystal's primitive cell and folds its bands.", "Excitations within a partly filled d shell can absorb light far below this gap.", "The remaining notes are on the crystal's structure and ground state.", "r²SCAN+U+rVV10 can choose the wrong magnetic order, or give one to a crystal that really has none.", "A U can give moments to a compound with one d electron that really has none, as it does the metal SrVO₃, and VO₂, whose ions really pair."], "structure": {"cell": {"a": 12.783, "b": 3.719, "c": 7.018, "beta": 106.34}, "sites": [["V", "4c", 0.0007, 0, 0.2415], ["O", "4c", 0.0012, 0.4376, 0.243], ["Br", "4c", 0.1423, 0.9263, 0.5745], ["Cl", "4c", 0.1356, 0.9275, 0.0679]], "relaxed_in": "r²SCAN+U+rVV10 (U = 1 eV on V)", "starting_structure": "a calculated one, made by putting other elements into a structure from the Materials Project or the Crystallography Open Database and relaxing it with the learned potential PET-OMat"}, "values": {"band_gap_eV": 2.78, "gap_type": "direct", "least_direct_gap_eV": 2.78, "sizes_of_the_largest_moments_within_atomic_spheres_μB": {"V": 0.74, "O": 0.12}}, "ground_state": {"method": "r²SCAN+U+rVV10", "program": "dft", "energy_above_hull_meV_per_atom": 1, "band_gap_eV": 1.86, "magnetic_order": "antiferromagnetic"}, "run_times": {"this_property": ["HSE06 single point with band energies (16 atoms, 36 k-points, bands at 6 k-points, spin-polarised): 62 s on 16 vCPUs (Intel Xeon)."]}}